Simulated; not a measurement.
{"formula": "ZnCr2O4", "space_group": "Fd-3m", "property": "the electronic and static permittivities, Born charges and optical vibrations at Γ", "method": {"name": "the dielectric response, starting from the crystal as relaxed in r²SCAN+D3", "program": "our DFT code", "run_in": "r²SCAN+D3, with HSE06's ε∞", "as_run": ["Our DFT code calculated the vibrations at Γ and the Born charges in r²SCAN+D3, from the forces and the Berry phases with atoms moved, for the relaxed crystal, in its magnetic order and averaged over that order's domains. Perturbation theory here doesn't take that functional with spin, so the electronic permittivity is HSE06's, on the same structure. In our tests HSE06's electronic permittivity was 5% below the measured one in MnO, and 7 to 25% below PBEsol+U's in four oxides."], "by_quantity": ["birefringence: HSE06, on the structure from r²SCAN+D3, of the electrons alone, at long wavelengths; in size", "electronic permittivity: HSE06, on the structure from r²SCAN+D3", "refractive index: HSE06, on the structure from r²SCAN+D3, of the electrons alone, at long wavelengths"], "in_general": "Perturbation theory gives the electronic permittivity and, except in most magnets, the Born charges. Where it can't take the ground state's functional, another stands in. Harmonic vibrations give the ions' part. Against measurements, r²SCAN's electronic permittivity was typically 5% off (HSE06's 2%), at worst 31% high or 66% low, and the top frequency 3%. Across 120 crystals, r²SCAN's static permittivity was typically 4% off below 20, and 21% above. Our DFT code gives the electrons' response and force constants. A repeat uses VASP. Our own scripts take slopes where runs give only forces or Berry phases, impose symmetry and sum rules, find the modes, and apply Gonze and Lee's formulas."}, "notes": ["Our DFT code calculated the vibrations at Γ and the Born charges in r²SCAN+D3, from the forces and the Berry phases with atoms moved, for the relaxed crystal, in its magnetic order and averaged over that order's domains. Perturbation theory here doesn't take that functional with spin, so the electronic permittivity is HSE06's, on the same structure. In our tests HSE06's electronic permittivity was 5% below the measured one in MnO, and 7 to 25% below PBEsol+U's in four oxides."], "structure": {"origin_choice": 2, "cell": {"a": 8.294}, "sites": [["Zn", "8a", 0.125, 0.125, 0.125], ["Cr", "16d", 0.5, 0.5, 0.5], ["O", "32e", 0.261, 0.261, 0.261]], "relaxed_in": "r²SCAN+D3", "starting_structure": "a measured one from the Crystallography Open Database"}, "values": {"electronic_permittivity": "4.36 (in HSE06, on the structure from r²SCAN+D3)", "static_permittivity": 9.2, "refractive_index": "2.089 (in HSE06, on the structure from r²SCAN+D3)", "birefringence": "0 (in HSE06, on the structure from r²SCAN+D3)", "lowest_optical_vibration_at_Γ_in_cm⁻¹": "182 (in r²SCAN+D3)", "highest_vibration_at_Γ_without_the_longitudinal_shift_in_cm⁻¹": "695 (in r²SCAN+D3)", "highest_vibration_at_Γ_with_the_longitudinal_shift_in_cm⁻¹": 723}, "notes_on_the_results": {"notes": ["Electronic permittivity ε∞, with the ions held: 4.36. Well below the gap and above the vibrations, the mean gives a refractive index of 2.089.", "Born charges in e, as means over directions: Zn +2.31, Cr +2.98 (principal values +2.37, +2.37 and +4.21), O −2.07.", "Static permittivity, with the ions free and the cell held: 9.19. Of the 4.83 that the ions add to the mean, 3.21 comes from the vibration at 491 cm⁻¹ (kinetic energy 66% O and 34% Cr), 0.72 from that at 182 cm⁻¹ (55% Zn, 30% Cr and 15% O) and 0.54 from that at 616 cm⁻¹ (78% O and 21% Cr). The polar vibrations' mean frequency, weighted by what each adds and taken over inverse squares, is 352 cm⁻¹.", "Optical vibrations at Γ, without the longitudinal shift, in cm⁻¹: 182* (×3), 185 (×3), 207 (×3), 306 (×2), 362* (×3), 437 (×3), 447, 457 (×2), 465 (×3), 491* (×3), 493 (×2), 514 (×3), 610 (×3), 616* (×3), 664, 695. Those marked * are infrared-active. The lowest one's kinetic energy is 55% Zn, 30% Cr and 15% O, and the highest one's 100% O. With the field that a long polar wave brings, the highest frequency in any direction is 723 cm⁻¹, and that vibration's kinetic energy is 72% O and 26% Cr.", "For comparison, the crystal was relaxed again and calculated wholly in PBEsol, with a U of 2.8 eV on Cr, without dispersion forces. Its volume there is 0.7% larger. That gives a mean electronic permittivity of 5.23 and a static one of 9.85, with the lowest vibration at 178 cm⁻¹."]}, "run_times": {"this_calculation": ["Our DFT code, r²SCAN+D3 finite-difference Γ-point phonons with their ground state (28 atoms, 64 k-points, spin-polarised): 14 min on 16 vCPUs (Intel Xeon).", "Our DFT code, r²SCAN+D3 single point with Berry-phase polarisation, 12 runs (28 atoms, 100 k-points, spin-polarised): 64 s to 6.7 min each on 16 vCPUs, summing to 30 min.", "Our DFT code, HSE06 single point (28 atoms, 3×3×3 k-mesh, spin-polarised): 1.7 min on 16 vCPUs (AMD EPYC).", "Our DFT code, HSE06 DFPT permittivity and Born charges with their ground state (28 atoms, 3×3×3 k-mesh, spin-polarised): 15 min on 32 vCPUs (AMD EPYC).", "Our DFT code, PBEsol+U single point, 2 runs (28 atoms, spin-polarised): 70 s (150 k-points) and 77 s (36 k-points) on 4 vCPUs (Intel Xeon).", "Our DFT code, PBEsol+U relaxation (28 atoms, 36 k-points, spin-polarised, 4 steps): 80 s on 16 vCPUs (Intel Xeon).", "Our DFT code, PBEsol+U single point with band energies, 3 runs (28 atoms, 150 k-points, spin-polarised): from 56 s (bands at 19 k-points) to 2.0 min (bands at 34 k-points) on 16 vCPUs (Intel Xeon), summing to 4.0 min.", "Our DFT code, PBEsol+U DFPT Γ-point phonons, permittivity and Born charges with their ground state (28 atoms, 64 k-points, spin-polarised): 43 min on 16 vCPUs (Intel Xeon).", "Together these used 33 vCPU-hours."]}}